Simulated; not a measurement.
{"formula": "Ba2ZnBi6", "space_group": "C2/m", "property": "Bader charges", "method": {"name": "r²SCAN+rVV10, with Bader's analysis of the density", "program": "our DFT code", "known_error": "In our tests on over 100 crystals, our DFT code's and VASP's mean charges of an element differed by 0.01 e in the median, and by about 0.3 e at most, in perchlorates, where our DFT code's match a calculation with all the electrons."}, "notes": ["A Bader charge is not an oxidation state: in a salt it's usually smaller, and in an alloy it also counts how the atoms share the space.", "Our own script averages the atoms' charges, and gives any maximum of the density on a bond between two like atoms of a non-metal or metalloid to those atoms.", "Electrons between the atoms, as in an electride, count as an atom's unless the density has a maximum there.", "The values leave out spin–orbit coupling."], "values": {"mean_charges_e": {"Ba": 1.22, "Zn": -0.04, "Bi": -0.4}, "mean_basin_volumes_Å3": {"Ba": 28.6, "Zn": 18.9, "Bi": 36.0}}, "structure": {"cell": {"a": 12.838, "b": 7.147, "c": 8.858, "beta": 133.97}, "sites": [["Ba", "4i", 0.4461, 0, 0.1883], ["Zn", "2a", 0, 0, 0], ["Bi", "4i", 0.0509, 0, 0.7366], ["Bi", "8j", 0.248, 0.2574, 0.6844]], "relaxed_in": "r²SCAN+rVV10", "starting_structure": "a calculated one from the Alexandria database"}, "ground_state": {"method": "r²SCAN+rVV10", "program": "our DFT code", "energy_above_hull_meV_per_atom": 85, "magnetic_order": "none"}, "run_times": {"this_property": ["Our DFT code, r²SCAN+rVV10 single point with Bader charges (9 atoms, 7×7×7 k-mesh): 18 s on 16 vCPUs (AMD EPYC)."]}}